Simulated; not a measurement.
{"formula": "RhPt2Cu8", "space_group": "C2/m", "property": "optical response and colour of a metal", "method": {"name": "r²SCAN", "program": "dft", "known_error": "In our tests on 21 metals, its reflectance near 633 nm missed the measured one by 4 percentage points in the median, but by 19 to 28 in copper, TiN and AuAl₂, and in an earlier test by 38 in VN."}, "notes": ["The spectrum is that of independent particles, without local fields or spin–orbit coupling. The free electrons' damping isn't calculated, but taken as 0.1 eV. The transitions between bands are smeared by 0.1 eV, and their lifetimes, which would smooth peaks and dips, are left out.", "A reflectance is a flat surface's at normal incidence, and the colour is that of its mirror reflection in daylight. They and ε are means over polarisations. The film is free-standing and has that mean ε, and the sunlight is AM1.5G. The sphere is far smaller than the wavelength, and a value for a range is a mean over photon energy.", "r²SCAN puts the filled d bands of Cu too high, so any transitions from them begin too low, in a true metal by some tenths of an eV.", "The lowest plasmon is taken as the first energy at which ε₁ rises through zero with an ε₂ under 2, or under 5 if that zero is sharp."], "values": {"unscreened_plasma_energy_of_free_electrons_eV": 4.23, "least_unscreened_plasma_energy_over_polarisations_eV": 3.65, "polarisation_of_plasmon_and_onset": "in the direction in which the crystal conducts best", "lowest_plasmon_eV": null, "interband_onset_eV": null, "reflectance_percent": {"450 nm": 57, "550 nm": 63, "633 nm": 67, "650 nm": 67}, "permittivity_at_633_nm": {"ε1": -11, "ε2": 21}, "interband_ε2": {"0.5 eV": 68, "0.75 eV": 55, "1 eV": 51, "1.25 eV": 41, "1.5 eV": 35, "2 eV": 20, "3 eV": 11, "5 eV": 5.2}, "plasmonic_quality_−ε1/ε2_at_633_nm": 0.53, "colour_CIELAB": {"L*": 83, "a*": 1, "b*": 5, "C*": 5}, "sunlight_absorbed_by_an_opaque_piece_percent": 34, "daylight_through_a_10_nm_film_percent": 23, "width_of_hyperbolic_range_eV": 0.0, "absorption_of_a_small_sphere_in_water_um2_per_um3": {"400 to 700 nm": 17, "700 to 1350 nm": 3.7}, "mean_interband_ε2_from_800_to_2500_nm": 49}, "structure": {"cell": {"a": 13.162, "b": 3.749, "c": 5.761, "beta": 104.88}, "sites": [["Rh", "2a", 0, 0, 0], ["Pt", "4i", 0.2753, 0, 0.355], ["Cu", "4i", 0.0879, 0, 0.4572], ["Cu", "4i", 0.1792, 0, 0.9088], ["Cu", "4i", 0.3641, 0, 0.8245], ["Cu", "4i", 0.4586, 0, 0.2747]], "relaxed_in": "r²SCAN", "starting_structure": "a calculated one from the Alexandria database"}, "ground_state": {"method": "r²SCAN", "program": "dft", "energy_above_hull_meV_per_atom": 52, "magnetic_order": "none"}, "notes_on_the_results": {"notes": ["The free electrons' plasma energy is 4.23 eV (4.8 nearly perpendicular to the bc plane, 4.1 at 7° from c and 3.6 along b). The plasmon is given for light polarised in the direction in which the crystal conducts best. That polarisation's ε₁ first rises through zero at 5.33 eV, but with an ε₂ of 5.5 that is too damped to count as a plasmon. That polarisation has no plasmon up to 24 eV.", "Up to 8 eV, the mean ε₂ of the transitions between bands has a local peak of 6.5 at 5.7 eV. For light polarised in the direction in which the crystal conducts best, the ε₂ of the transitions between bands is already over 1 at 0.3 eV, the lowest energy that is looked at, so no onset is given.", "Between 0.5 and 5 eV, a small sphere of it in water absorbs with its most prominent peak at 4.84 eV, where its cross-section for each volume is 81 μm² per μm³ and ε is −1.3 + 5.1i for the polarisation that absorbs most. The sphere's plasmon needs ε₁ near −3.5 and a small ε₂.", "From 7.69 eV to 8 eV, the highest that is looked at, ε₁ is negative for one polarisation and positive for another, and that is the widest of several such stretches. But to count as hyperbolic it has to be larger in size than ε₂ in both, and no such range is 0.05 eV wide. Within that stretch it comes nearest at 7.84 eV, where ε is −0.15 + 3.2i at 42° from a and 0.11 + 3.3i along b."]}, "run_times": {"this_property": ["r²SCAN single point with independent-particle optics (11 atoms, 450 k-points, 164 bands, k·p interpolation between the k-points): 2.4 min on 16 vCPUs (Intel Xeon)."]}}